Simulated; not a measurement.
{"formula": "MgGa2Sn2", "space_group": "P4/mbm", "property": "orbital make-up of the electronic states", "method": {"name": "r²SCAN, with Löwdin's projections of the states", "program": "our DFT code", "known_error": "In our tests on 61 crystals, our DFT code and VASP agreed within 0.05 eV on a centre and 1 point on a share nine times in ten, but another choice of orbitals often changes a share by 10 to 60% of itself, and typically moves a centre by 0.1 eV, or by 0.3 for an early metal's d and 0.7 for a metal's p."}, "notes": ["Our DFT code projects the states on free atoms' orbitals, made orthogonal by Löwdin's method, and our own script averages over energy, so counts and shares are approximate.", "A shell's centre is the mean energy of the middle 80% of its filled states, over all its element's atoms, and its marks are the means around their 10% and 90% points. Its count includes its share of the bonds, so a formally empty shell has one too.", "Energies are from the Fermi level, and states are counted down to −17 eV. A shell may have gaps between its marks, so its centre is a mean and needn't be a level. Weight in a distant band can pull a mark far out, and the centre too.", "Densities of states are of both spins, and are converged to about 5%, except beside narrow peaks and in dips. Those at the Fermi level are averaged over about 0.1 eV, so beside a steep edge they take in its tail.", "The rest of the states lies in shells that aren't named, such as most elements' outer s, or in no orbital, as between the atoms. Most metals' empty p shells aren't projected on, so their neighbours' counts and shares take in part of that weight.", "These states are calculated without spin–orbit coupling, which would split Sn 5p.", "The remaining notes are on the crystal's structure and ground state.", "r²SCAN puts grey tin, the reference for Sn, about 0.1 eV per atom too far below white tin, the metal (against the real difference in Mehl et al., arXiv:2010.07168). So a metal's formation energy can be about 0.1 eV too high for each Sn atom, as our fit to measured intermetallics also finds, with a wide scatter. That changes its energy above the hull only where elemental Sn is a competing phase."], "structure": {"cell": {"a": 7.351, "c": 4.158}, "sites": [["Mg", "2a", 0, 0, 0], ["Ga", "4g", 0.1229, 0.6229, 0], ["Sn", "4h", 0.314, 0.814, 0.5]], "relaxed_in": "r²SCAN", "starting_structure": "a calculated one from the Alexandria database"}, "values": {"filled_shells": {"Ga 4s": {"electrons_per_atom": 1.3, "centre_eV": -6.0, "lower_mark_eV": -10.1, "upper_mark_eV": -1.5}, "Ga 4p": {"electrons_per_atom": 2.3, "centre_eV": -3.89, "lower_mark_eV": -8.9, "upper_mark_eV": -0.7}, "Sn 5s": {"electrons_per_atom": 1.6, "centre_eV": -6.62, "lower_mark_eV": -10.0, "upper_mark_eV": -1.8}, "Sn 5p": {"electrons_per_atom": 2.4, "centre_eV": -3.25, "lower_mark_eV": -8.0, "upper_mark_eV": -0.6}}, "states_at_the_fermi_level_per_eV_per_atom": 0.4, "mean_states_per_eV_per_atom_in_ranges_from_the_fermi_level": {"−1.5 to 0 eV": 0.4, "−0.3 to 0 eV": 0.39, "0 to 0.3 eV": 0.43, "0 to 1.5 eV": 0.43}, "shares_at_the_fermi_level_percent": {"Sn 5p": 41, "Ga 4p": 32, "Ga 4s": 9, "Sn 5s": 8, "the rest": 10}, "states_at_the_fermi_level_per_eV_per_atom_of_its_element": {"Ga 4s": 0.086, "Ga 4p": 0.32, "Sn 5s": 0.082, "Sn 5p": 0.41}}, "ground_state": {"method": "r²SCAN", "program": "our DFT code", "energy_above_hull_meV_per_atom": 178, "magnetic_order": "none"}, "notes_on_the_results": {"notes": ["Within 1.5 eV of the Fermi level the density of states, per eV and atom and averaged over about 0.1 eV, is highest (0.48) at the upper end of that range. Within 1.5 eV of the Fermi level it is lowest (0.36) at +1.05 eV."]}, "run_times": {"this_property": ["Our DFT code, r²SCAN single point with density of states (10 atoms, 225 k-points, 1,296-point k-mesh for the density of states): 21 s on 16 vCPUs (Intel Xeon)."]}}